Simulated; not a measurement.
{"formula": "FePd6Te", "space_group": "P4/mmm", "property": "magnetocrystalline anisotropy and orbital moments", "method": {"name": "r²SCAN with spin–orbit coupling, in the projected form, by second variation, summed by tetrahedra", "program": "dft", "known_error": "On 20 ferromagnetic metals in our tests, given their measured structures and orders, it had the measured easy direction for 16 and the anisotropy constant within a factor of two for 10, but another order can reverse its sign. r²SCAN has no unique form for spins that can tilt. On 60 random magnets with small cells, in the DFT code but with smearing, older PAW data and coarser k-meshes, the spin–orbit part in its multicollinear form, which we trust less, differed from the projected form's by a median of 21%, and had the other sign for 6. In the projected form, second variation came within 10% of self-consistent runs for 56 of the 58 of those that had both."}, "notes": ["The anisotropy field is 2K/M, the magnetic hardness is √(K/μ₀M²), and the bound on the energy product is for a coercivity as large as that field.", "The anisotropy is for 0 K, and includes the dipolar energy. We haven't tested the orbital moments against measurements.", "An element's sites are numbered as they come in the structure.", "The remaining notes are on the crystal's structure and ground state.", "r²SCAN can give a metal moments that are too large, or that the real one lacks, and can choose the wrong order."], "caution": "Some of these results are doubtful; see the notes after them.", "values": {"anisotropy_constant_MJ_per_m3": 0.1, "anisotropy_energy_meV_per_magnetic_atom": 0.079, "easy_axis": "c", "direction_is_clear_of_the_k_point_error": true, "anisotropy_field_T": 0.6, "magnetic_hardness_parameter": 0.84, "bound_on_the_energy_product_kJ_per_m3": 36, "spin_magnetisation_T": 0.43, "orbital_moments_μB": {"spins along c": {"Fe": 0.046, "Pd1": 0.025, "Pd2": 0.004, "Pd3": 0.025}, "spins along a": {"Fe": 0.059, "Pd1": 0.025, "Pd2": 0.004, "Pd3": 0.027}}}, "structure": {"cell": {"a": 3.963, "c": 7.923}, "sites": [["Fe", "1a", 0, 0, 0], ["Pd", "1c", 0.5, 0.5, 0], ["Pd", "1d", 0.5, 0.5, 0.5], ["Pd", "4i", 0, 0.5, 0.234], ["Te", "1b", 0, 0, 0.5]], "relaxed_in": "r²SCAN", "starting_structure": "a calculated one from the Alexandria database"}, "ground_state": {"method": "r²SCAN", "program": "dft", "energy_above_hull_meV_per_atom": 59, "magnetic_order": "ferromagnetic"}, "notes_on_the_results": {"notes": ["Spin–orbit coupling is added to the collinear state by second variation. In r²SCAN the spin moments within atomic spheres are Fe 3.61, Pd1 0.26, Pd2 0.05, Pd3 0.19 μB.", "The easy axis is c. Spins at right angles to it, along a, cost 0.079 meV per magnetic atom more, so K = 0.102 MJ/m³, to within about 0.048 from the k-points and how they are summed.", "In meV per magnetic atom, the energy along a less that along c is made of +0.088 from spin–orbit coupling in second variation with smearing, +0.037 from removing the smearing and −0.046 from the dipolar fields between the atoms (without a sample's shape). Half the change in each element's spin–orbit energy is Fe −0.278, Pd +0.539, Te −0.108. That splits what two elements cause together equally between them, and would add up to the first part if second order were exact.", "Orbital moments are means over a site's atoms, projected on orthogonalised (Löwdin) atomic orbitals, in second variation, and positive where parallel to the atom's spin.", "The elements' parts nearly cancel, so second variation may be far off a self-consistent result.", "The dipolar part is summed over the spin density of the run without spin–orbit coupling. It leaves out each atom's field on itself, taking an atom to be all the points that lie nearest to it.", "In its projected form, r²SCAN sees the spin density only along the direction that is being tested, so a tilt of the spins away from that direction has no exchange field.", "By the DFT code's own check, second variation's spin–orbit part may be off even in sign, through terms of higher order in the coupling or too coarse a k-mesh.", "The finest k-mesh has 11,664 points. The directions' energies are summed on it by tetrahedra, which have no smearing but converge more slowly with the k-mesh. The density, the spin and orbital moments and the elements' shares have a Gaussian smearing of 0.1 eV. The PAW data and the cutoff, of 561 eV, are the defaults of the DFT code."]}, "run_times": {"this_property": ["r²SCAN single point (8 atoms, 432 k-points, spin-polarised): 31 s on 4 vCPUs (Intel Xeon).", "NumPy and SciPy, dipolar sum over the spin density: 5 s on 4 vCPUs (Intel Xeon).", "r²SCAN single point with force-theorem magnetic anisotropy, continued from the converged state, 2 runs (8 atoms, 432 k-points, spin-polarised): 3.4 min (3,456-point k-mesh for the non-self-consistent bands) and 6.6 min (11,664-point k-mesh for the non-self-consistent bands) on 4 vCPUs (Intel Xeon).", "Together these used 42 vCPU-minutes."]}}